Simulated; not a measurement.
{"formula": "C17H12MnNO4", "space_group": "P-1", "property": "orbital make-up of the electronic states", "method": {"name": "r²SCAN+rVV10, with Löwdin's projections of the states", "program": "our DFT code", "known_error": "In our tests on 61 crystals, our DFT code and VASP agreed within 0.05 eV on a centre and 1 point on a share nine times in ten, but another choice of orbitals often changes a share by 10 to 60% of itself, and typically moves a centre by 0.1 eV, or by 0.3 for an early metal's d and 0.7 for a metal's p."}, "notes": ["Our DFT code projects the states on free atoms' orbitals, made orthogonal by Löwdin's method, and our own script averages over energy, so counts and shares are approximate.", "A shell's centre is the mean energy of the middle 80% of its filled states, over all its element's atoms, and its marks are the means around their 10% and 90% points. Its count includes its share of the bonds, so a formally empty shell has one too.", "What a shell has below the lowest energy that is counted, as in the 2s bands of N, O and F, is left out, so its count can be short.", "Energies are from the valence-band top, and states are counted down to −12 eV. A shell may have gaps between its marks, so its centre is a mean and needn't be a level. Weight in a distant band can pull a mark far out, and the centre too.", "The shares of the highest filled and the lowest empty state are means over any states that are degenerate with them. Those within 0.3 eV can differ, since a flatter band nearby can outweigh that state.", "The rest of the states lies in shells that aren't named, such as most elements' outer s, or in no orbital, as between the atoms. Most metals' empty p shells aren't projected on, so their neighbours' counts and shares take in part of that weight.", "The remaining notes are on the crystal's structure and ground state.", "In a crystal of molecules, the gap in r²SCAN+rVV10 was typically 35 to 45% narrower than by G₀W₀ in our tests."], "values": {"filled_shells": {"N 2p": {"electrons_per_atom": 3.5, "centre_eV": -5.21, "lower_mark_eV": -9.7, "upper_mark_eV": -1.8}, "H 1s": {"electrons_per_atom": 0.7, "centre_eV": -5.8, "lower_mark_eV": -9.8, "upper_mark_eV": -3.4}, "Mn 3d": {"electrons_per_atom": 5.8, "centre_eV": -1.75, "lower_mark_eV": -6.2, "upper_mark_eV": -0.2}, "C 2p": {"electrons_per_atom": 2.7, "centre_eV": -5.15, "lower_mark_eV": -9.3, "upper_mark_eV": -1.3}, "O 2p": {"electrons_per_atom": 4.5, "centre_eV": -5.94, "lower_mark_eV": -8.9, "upper_mark_eV": -1.9}}, "shares_within_0.3_eV_of_the_valence_band_top_percent": {"Mn 3d": 43, "O 2p": 27, "C 2p": 25, "N 2p": 2, "the rest": 2}, "shares_within_0.3_eV_of_the_conduction_band_bottom_percent": {"C 2p": 64, "N 2p": 16, "Mn 3d": 9, "O 2p": 4, "the rest": 6}, "shares_of_the_highest_filled_state_percent": {"C 2p": 34, "Mn 3d": 33, "O 2p": 26, "N 2p": 4, "the rest": 3}, "shares_of_the_lowest_empty_state_percent": {"C 2p": 68, "N 2p": 18, "Mn 3d": 5, "O 2p": 4, "the rest": 5}}, "structure": {"cell": {"a": 7.41, "b": 9.357, "c": 11.104, "alpha": 103.68, "beta": 101.25, "gamma": 98.83}, "sites": [["N", "2i", 0.1689, 0.2701, 0.0633], ["H", "2i", 0.0825, 0.6791, 0.4469], ["H", "2i", 0.1205, 0.4339, 0.7704], ["H", "2i", 0.2702, 0.9413, 0.5027], ["H", "2i", 0.2698, 0.0782, 0.3391], ["H", "2i", 0.252, 0.4822, 0.5405], ["H", "2i", 0.2877, 0.3963, 0.9602], ["H", "2i", 0.2941, 0.565, 0.1764], ["H", "2i", 0.2695, 0.234, 0.5767], ["H", "2i", 0.3377, 0.7587, 0.6328], ["H", "2i", 0.3904, 0.1269, 0.18], ["H", "2i", 0.458, 0.2134, 0.6933], ["H", "2i", 0.4951, 0.2379, 0.5468], ["Mn", "2i", 0.0637, 0.8639, 0.9131], ["C", "2i", -0.0094, 0.2329, 0.2516], ["C", "2i", 0.0302, 0.2477, 0.8415], ["C", "2i", 0.029, 0.3239, 0.7466], ["C", "2i", 0.0822, 0.7401, 0.3755], ["C", "2i", 0.0856, 0.8975, 0.1878], ["C", "2i", 0.1692, 0.3113, 0.9604], ["C", "2i", 0.1873, 0.8865, 0.4059], ["C", "2i", 0.2084, 0.7376, 0.9474], ["C", "2i", 0.1885, 0.9645, 0.3142], ["C", "2i", 0.2654, 0.9809, 0.8938], ["C", "2i", 0.3263, 0.339, 0.169], ["C", "2i", 0.3762, 0.4949, 0.2187], ["C", "2i", 0.3698, 0.5323, 0.6227], ["C", "2i", 0.4192, 0.6875, 0.6738], ["C", "2i", 0.4198, 0.2717, 0.6208], ["C", "2i", 0.4289, 0.2471, 0.2222], ["C", "2i", 0.4712, 0.4391, 0.6764], ["O", "2i", 0.0251, 0.3002, 0.3577], ["O", "2i", 0.0925, 0.9724, 0.0996], ["O", "2i", 0.3073, 0.6582, 0.9695], ["O", "2i", 0.3951, 0.0497, 0.8755]], "relaxed_in": "r²SCAN+rVV10", "starting_structure": "a measured one from the Crystallography Open Database"}, "ground_state": {"method": "r²SCAN+rVV10", "program": "our DFT code", "energy_above_hull_meV_per_atom": 246, "magnetic_order": "none"}, "notes_on_the_results": {"notes": ["The remaining notes are on the crystal's structure and ground state.", "Its volume ends 6% smaller than in the measured structure from which it began. The calculation leaves out thermal and zero-point expansion."]}, "run_times": {"this_property": ["Our DFT code, r²SCAN+rVV10 single point with density of states (70 atoms, 36 k-points, 336-point k-mesh for the density of states): 6.5 min on 16 vCPUs (Intel Xeon)."]}}